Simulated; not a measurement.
{"formula": "Cs2BaSrF6", "space_group": "P2_1/c", "property": "Bader charges", "method": {"name": "r²SCAN, with Bader's analysis of the density", "program": "our DFT code", "known_error": "In our tests on over 100 crystals, our DFT code's and VASP's mean charges of an element differed by 0.01 e in the median, and by about 0.3 e at most, in perchlorates, where our DFT code's match a calculation with all the electrons."}, "notes": ["A Bader charge is not an oxidation state: in a salt it's usually smaller, and in an alloy it also counts how the atoms share the space.", "Our own script averages the atoms' charges, and gives any maximum of the density on a bond between two like atoms of a non-metal or metalloid to those atoms.", "The remaining notes are on the crystal's structure and ground state.", "The gap of a halide in r²SCAN is typically 25 to 35% too narrow, by our tests."], "structure": {"cell": {"a": 6.873, "b": 6.903, "c": 11.869, "beta": 125.14}, "sites": [["Cs", "4e", 0.2591, 0.0301, 0.7505], ["Ba", "2a", 0, 0, 0], ["Sr", "2d", 0.5, 0, 0.5], ["F", "4e", 0.1828, 0.0238, 0.2586], ["F", "4e", 0.2665, 0.71, 0.0404], ["F", "4e", 0.3335, 0.2252, 0.0419]], "relaxed_in": "r²SCAN", "starting_structure": "a calculated one from the Alexandria database"}, "values": {"mean_charges_e": {"Cs": 0.91, "Ba": 1.69, "Sr": 1.7, "F": -0.87}, "mean_basin_volumes_Å3": {"Cs": 37.3, "Ba": 24.9, "Sr": 17.0, "F": 19.0}}, "ground_state": {"method": "r²SCAN", "program": "our DFT code", "energy_above_hull_meV_per_atom": 39, "magnetic_order": "none"}, "run_times": {"this_property": ["Our DFT code, r²SCAN single point with Bader charges (20 atoms, 96 k-points): 38 s on 16 vCPUs (Intel Xeon)."]}}